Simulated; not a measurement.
{"formula": "Cd(BH4)2", "space_group": "P4_2nm", "property": "orbital make-up of the electronic states", "method": {"name": "r²SCAN, with Löwdin's projections of the states", "program": "our DFT code", "known_error": "In our tests on 61 crystals, our DFT code and VASP agreed within 0.05 eV on a centre and 1 point on a share nine times in ten, but another choice of orbitals often changes a share by 10 to 60% of itself, and typically moves a centre by 0.1 eV, or by 0.3 for an early metal's d and 0.7 for a metal's p."}, "notes": ["Our DFT code projects the states on free atoms' orbitals, made orthogonal by Löwdin's method, and our own script averages over energy, so counts and shares are approximate.", "A shell's centre is the mean energy of the middle 80% of its filled states, over all its element's atoms, and its marks are the means around their 10% and 90% points. Its count includes its share of the bonds, so a formally empty shell has one too.", "In our tests against measurement (in arXiv:1505.05245 and arXiv:2007.11150), r²SCAN put the d states of Zn and Cd 1.6 to 3.2 eV too high.", "Energies are from the valence-band top, and states are counted down to −12 eV, or −17 for Cd 4d and B 2p. A shell may have gaps between its marks, so its centre is a mean and needn't be a level. Weight in a distant band can pull a mark far out, and the centre too.", "The shares of the highest filled and the lowest empty state are means over any states that are degenerate with them. Those within 0.3 eV can differ, since a flatter band nearby can outweigh that state.", "The remaining notes are on the crystal's structure and ground state.", "The gap in r²SCAN is typically 20 to 30% too narrow, by our tests."], "caution": "Some of these results are doubtful; see the notes after them.", "values": {"filled_shells": {"Cd 4d": {"electrons_per_atom": 10.0, "centre_eV": -6.43, "lower_mark_eV": -7.3, "upper_mark_eV": -5.2}, "B 2p": {"electrons_per_atom": 2.9, "centre_eV": -1.29, "lower_mark_eV": -3.3, "upper_mark_eV": -0.3}, "H 1s": {"electrons_per_atom": 1.0, "centre_eV": -2.72, "lower_mark_eV": -7.6, "upper_mark_eV": -0.4}}, "shares_within_0.3_eV_of_the_valence_band_top_percent": {"B 2p": 48, "H 1s": 45, "Cd 4d": 5, "the rest": 2}, "shares_within_0.3_eV_of_the_conduction_band_bottom_percent": {"H 1s": 4, "B 2p": 4, "the rest": 92}, "shares_of_the_highest_filled_state_percent": {"H 1s": 47, "B 2p": 46, "Cd 4d": 7, "the rest": 1}, "shares_of_the_lowest_empty_state_percent": {"H 1s": 3, "B 2p": 2, "the rest": 95}}, "structure": {"cell": {"a": 6.014, "c": 5.771}, "sites": [["Cd", "2a", 0, 0, 0], ["B", "4c", 0.2291, 0.2291, 0.2683], ["H", "4c", 0.2042, 0.2042, 0.4733], ["H", "4c", 0.3669, 0.3669, 0.2016], ["H", "8d", 0.054, 0.3017, 0.1892]], "relaxed_in": "r²SCAN", "starting_structure": "a calculated one from the Materials Project"}, "ground_state": {"method": "r²SCAN", "program": "our DFT code", "energy_above_hull_meV_per_atom": 34, "magnetic_order": "none"}, "notes_on_the_results": {"notes": ["The rest of the states lies in shells that aren't named, such as most elements' outer s, or in no orbital, as between the atoms. At the conduction-band bottom it is so large that the named shells are a poor description. Most metals' empty p shells aren't projected on, so their neighbours' counts and shares take in part of that weight."]}, "run_times": {"this_property": ["Our DFT code, r²SCAN single point with density of states (22 atoms, 80 k-points, 810-point k-mesh for the density of states): 12 s on 16 vCPUs (AMD EPYC)."]}}